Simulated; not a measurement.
{"formula": "Zn5Al4", "space_group": "I4/mmm", "property": "plasma frequency and Fermi velocity", "method": {"name": "r²SCAN", "program": "The DFT code and BoltzTraP2 26.3.1", "known_error": "In our tests on 28 metals, its plasma frequencies missed the measured ones by 13% in the median and were mostly too high, most of all in the magnets Fe and FeSn, at 1.7 and 2.6 times the measured."}, "notes": ["BoltzTraP2 interpolated the bands from 997 irreducible k-points. The sums over the Fermi surface are at 300 K, without spin–orbit coupling. The plasma frequency is Drude's, unscreened. All electrons are taken to have one mean free path λ, which isn't calculated. Correlations that make electrons heavier are left out."], "values": {"plasma_frequency_eV": 10.73, "rms_fermi_velocity_1e5_m_per_s": 15.5, "resistivity_times_mean_free_path_1e-16_ohm_m2": 6.85, "lowest_plasma_frequency_eV": 10.46, "highest_plasma_frequency_eV": 11.25, "resistivity_times_mean_free_path_along_best_axis_1e-16_ohm_m2": 6.24, "resistivity_times_mean_free_path_along_worst_axis_1e-16_ohm_m2": 7.2}, "structure": {"cell": {"a": 8.369, "c": 3.92}, "sites": [["Zn", "2a", 0, 0, 0], ["Zn", "8i", 0.335, 0, 0], ["Al", "8h", 0.3331, 0.3331, 0]], "relaxed_in": "r²SCAN", "starting_structure": "a calculated one from the Alexandria database"}, "ground_state": {"method": "r²SCAN", "program": "dft", "energy_above_hull_meV_per_atom": 47, "magnetic_order": "none"}, "notes_on_the_results": {"notes": ["The plasma frequency is 10.46 eV in the ab plane and 11.25 along c, with a root mean square of 10.73. On their own k-mesh, these sums have 0.28 states per eV and atom at the Fermi level.", "The resistivity times λ is 7.20 × 10⁻¹⁶ Ω m² in the ab plane and 6.24 along c, with a harmonic mean of 6.85.", "The remaining notes are on the crystal's structure and ground state.", "Another structure of this formula, one from Alexandria in space group I4/mmm too but with its atoms arranged differently, lies 7 meV per atom below the crystal."]}, "run_times": {"this_property": ["r²SCAN single point with band energies (9 atoms, 320 k-points, bands at 78 k-points): 15 s on 4 vCPUs (Intel Xeon).", "r²SCAN single point with band energies, 6 runs (9 atoms, 320 k-points): from 4 s (bands at 159 k-points) to 9 s (bands at 997 k-points) on 16 vCPUs, summing to 42 s.", "BoltzTraP2, band interpolation and Boltzmann transport, 4 runs (9 atoms, 6 bands): from 11 s (78 irreducible k-points) to 16 s (997 irreducible k-points) on 4 vCPUs (AMD EPYC), summing to 52 s.", "Together these used 16 vCPU-minutes."]}}